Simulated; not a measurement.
{"formula": "CaPdBN", "space_group": "P4/nmm", "property": "barrier to an atom's migration", "of": {"atom": "Ca", "mechanism": "interstitial", "path": "the easiest"}, "method": {"name": "r²SCAN in a supercell, on paths from nudged elastic bands in the learned potential PET-MAD", "program": "The DFT code, with UPET 0.3.1 and ASE 3.30 for the paths", "known_error": ""}, "notes": ["The barrier is the least energy, above the lowest form of one isolated interstitial, at which the hops that were found join into an endless path. The energy to make the interstitial, its binding to other defects, and zero-point motion are left out.", "The potential's own figures and the hops' lengths come from structures that the learned potential PET-MAD relaxed and DFT didn't. The potential was trained on r²SCAN.", "Within one search, any second potential only recalculates the energies, with no atom moved, and its figures aren't given here.", "The search follows a limited number of forms and hops, and can miss a lower path.", "Fixed settings of the search for hops, unless a run says otherwise: BFGS relaxes the defect's forms to 0.015 eV/Å or for 150 steps, whichever comes first. Each hop is first relaxed halfway along, in up to 5 of the roomiest ways past the atoms in between. Only hops that may bear on a barrier, and a few more, get a band, by one of those ways. Another way gets one only if its middle lies below that band's top, so a lower way can be missed. A band starts with 5 to 9 images between its ends, and has springs of 1 eV/Å² and the improved tangent. FIRE moves it to 0.3 eV/Å or for 25 steps, and then, with its top image climbing and looser limits for the others, to 0.04 eV/Å or for 80 steps. A band that passes a resting place is split there. A top image that hasn't settled is then moved on its own, by BFGS. A hop is given up if its ends relax to other places, if over 0.12 eV/Å is left on its top image, or if an atom jumps over 2.2 Å between images. In a larger cell BFGS relaxes each form and saddle to 0.01 eV/Å or for 110 steps, with a saddle kept from moving along its unstable mode, or along its band if none is found. It counts as lost there if its fastest atom's distance to one of its 4 nearest neighbours changes by over 0.3 Å. Any band still running 120 minutes into the search is stopped, and so is any relaxation at 180 minutes.", "Fixed settings of the denser bands in PET-MAD: up to 12 hops that still have no saddle, and may decide the easiest path or the barrier that was asked for, get such bands from two starts, and keep the lower. Those have 7 to 35 images between their ends, whatever number the run has set, and springs of 5 eV/Å². FIRE moves them whole for up to 250 steps, and only then do their top images climb, by BFGS. They are given up 220 minutes into the search, and in this potential the search's other two limits on time are 180 minutes longer than usual.", "Fixed settings of DFT's correction of a hop: it takes up to 10 quasi-Newton steps, which start from the potential's force constants and move no atom over 0.2 Å. They end once the next is predicted to change the energy by under 0.02 eV, or 0.06 after the last that is allowed, and that change is added. A saddle whose first forces reach 0.15 eV/Å (rms) is also tested by a step off it, if any step is left."], "caution": "Some of these results are doubtful; see the notes after them.", "structure": {"origin_choice": 2, "cell": {"a": 3.76, "c": 7.617}, "sites": [["Ca", "2c", 0.25, 0.25, 0.3414], ["Pd", "2a", 0.75, 0.25, 0], ["B", "2c", 0.25, 0.25, 0.8323], ["N", "2c", 0.25, 0.25, 0.6538]], "relaxed_in": "r²SCAN", "starting_structure": "a calculated one from the Materials Cloud three-dimensional crystals database, as copied in the data set Massive Atomic Diversity"}, "values": {"barrier_eV": 1.01, "path_crosses_the_crystal": "in the ab plane", "hops_calculated_in_DFT": [{"between": "two like interstitial sites", "atoms_move_by_Å": [2.24, 2.24], "saddle_above_the_lowest_form_eV": 1.01}], "neighbours_of_the_atom_that_moves_farthest": {"at_the_limiting_saddle": "3 N at 2.24 to 2.33 Å and 2 B at 2.63 Å", "nearest_other_atom_there": "Ca at 2.66 Å", "nearest_N_there_had_they_not_moved": "1.98 to 2.44 Å"}, "by_the_learned_potential_alone": {"barrier_without_size_correction_eV": null, "energies_along_the_limiting_hop_without_size_correction_eV": [0.0, 0.13, 0.62, 0.88, 0.56, 0.12, 0.0], "limiting_hop_bows_by_Å": 0.3}}, "ground_state": {"method": "r²SCAN", "program": "dft", "energy_above_hull_meV_per_atom": 11, "magnetic_order": "none"}, "notes_on_the_results": {"notes": ["The supercell has 64 atoms and repeats every 10.6 Å, with the crystal's lattice held. The interstitial is neutral, since the crystal comes out as a metal. If the real one has a gap, its interstitial may be charged, and have another barrier.", "As the potential relaxes it in this supercell, without DFT, the interstitial is at (0.25, 0.75, 0.50), with 4 N at 2.29 Å, 4 B at 2.99 Å and 4 Ca at 2.77 Å.", "The barrier isn't corrected for the strain between the defect and its periodic copies, which is often worth 0.1 eV. The potential's correction, from a cell of 320 atoms (15.2 Å), wasn't applied, since its energies shift there against each other by up to 0.29 eV, which is more than strain would explain, so the cell's size may matter more than usual. With the larger cell's energies, the potential's own barrier would go from 0.88 to 0.59 eV. No elastic band was run there, and its forms and saddles were only relaxed again, so one of them may have turned into another.", "On the potential's interstitial and saddle, r²SCAN found forces of 0.11 eV/Å (rms). Relaxing them in r²SCAN moved atoms by up to 0.08 Å. That took 1 step for the interstitial and 1 step for the saddle.", "Of 4 candidate hops, the potential has a finished band for 1. The search dropped 1 of the 4 beforehand, for lying over about 5 eV halfway or for sliding to another resting place. Those with no finished band include one of 2.66 Å along ⟨110⟩, whose roughly relaxed middle lies at 2.10 eV.", "No barrier is given for all three directions, since the search in the learned potential found no path in all three directions among the hops of up to 6.3 Å that it screened. It dropped 1 of those, for lying over about 5 eV halfway or for sliding to another resting place. Longer hops, and paths by way of any but the lowest few resting places, weren't tried.", "The potential's own barrier has no value, since the top of a hop that may decide the barrier changes from 0.88 to 0.59 eV between supercells of 64 and 320 atoms. Taken as they stand, its energies give 0.88 eV in this supercell.", "The remaining notes are on the crystal's structure and ground state.", "The ground state's bands, in r²SCAN, touch or overlap only slightly, and that functional can close a real gap."]}, "run_times": {"this_property": ["The learned potential PET-MAD, relaxations and nudged elastic bands for an interstitial's hops, then single points of the smaller cell in PET-OMat (65 atoms, at least 1 path, minima and saddles relaxed again with 321 atoms): 2.6 min on 16 vCPUs (AMD EPYC).", "The learned potential PET-MAD, finite-difference Hessian to precondition DFT's steps, 2 runs (65 atoms): 54 to 77 s each on 4 vCPUs (AMD EPYC).", "r²SCAN single point, 4 runs (65 atoms, 75 k-points): 39 to 69 s each on 16 vCPUs (AMD EPYC), summing to 3.4 min.", "Together these used 1.7 vCPU-hours."]}}